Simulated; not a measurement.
{"formula": "Bi4GeS7", "space_group": "Cm", "property": "orbital make-up of the electronic states", "method": {"name": "r²SCAN+rVV10, with Löwdin's projections of the states", "program": "our DFT code", "known_error": "In our tests on 61 crystals, our DFT code and VASP agreed within 0.05 eV on a centre and 1 point on a share nine times in ten, but another choice of orbitals often changes a share by 10 to 60% of itself, and typically moves a centre by 0.1 eV, or by 0.3 for an early metal's d and 0.7 for a metal's p."}, "notes": ["Our DFT code projects the states on free atoms' orbitals, made orthogonal by Löwdin's method, and our own script averages over energy, so counts and shares are approximate.", "A shell's centre is the mean energy of the middle 80% of its filled states, over all its element's atoms, and its marks are the means around their 10% and 90% points. Its count includes its share of the bonds, so a formally empty shell has one too.", "Energies are from the valence-band top, and states are counted down to −17 eV. A shell may have gaps between its marks, so its centre is a mean and needn't be a level. Weight in a distant band can pull a mark far out, and the centre too.", "The shares of the highest filled and the lowest empty state are means over any states that are degenerate with them. Those within 0.3 eV can differ, since a flatter band nearby can outweigh that state.", "The rest of the states lies in shells that aren't named, such as most elements' outer s, or in no orbital, as between the atoms.", "These states are calculated without spin–orbit coupling, which would split Bi 6p, and could mix or swap the make-up of the band edges.", "The remaining notes are on the crystal's structure and ground state.", "The ground state's two gaps alone don't show whether spin–orbit coupling has inverted the bands.", "Without spin–orbit coupling, the gap in r²SCAN+rVV10 of a compound of Pb, Bi or Po can be far wider than the real one, as it is in PbTe and Bi₂Te₃.", "With spin–orbit coupling a gap in r²SCAN+rVV10 is usually too narrow, unless the bands are inverted, so it needn't be nearer the real one than the gap without."], "caution": "The crystal's structure or ground state is in some doubt; see the notes after the results.", "structure": {"cell": {"a": 12.954, "b": 3.948, "c": 11.982, "beta": 105.05}, "sites": [["Bi", "2a", 0, 0, 0], ["Bi", "2a", 0.1419, 0, 0.426], ["Bi", "2a", 0.3061, 0, 0.1527], ["Bi", "2a", 0.6611, 0, 0.7484], ["Ge", "2a", 0.8962, 0, 0.5712], ["S", "2a", 0.0243, 0, 0.7722], ["S", "2a", 0.2789, 0, 0.6389], ["S", "2a", 0.3456, 0, 0.9436], ["S", "2a", 0.5272, 0, 0.5316], ["S", "2a", 0.662, 0, 0.0276], ["S", "2a", 0.7525, 0, 0.3532], ["S", "2a", 0.9615, 0, 0.2131]], "relaxed_in": "r²SCAN+rVV10", "starting_structure": "a calculated one from the Alexandria database"}, "values": {"filled_shells": {"Bi 6s": {"electrons_per_atom": 2.0, "centre_eV": -10.44, "lower_mark_eV": -14.1, "upper_mark_eV": -3.6}, "Bi 6p": {"electrons_per_atom": 2.2, "centre_eV": null, "lower_mark_eV": null, "upper_mark_eV": -2.2}, "Ge 4s": {"electrons_per_atom": 1.9, "centre_eV": -6.31, "lower_mark_eV": -11.0, "upper_mark_eV": -0.3}, "Ge 4p": {"electrons_per_atom": 1.8, "centre_eV": null, "lower_mark_eV": null, "upper_mark_eV": -2.1}, "S 3p": {"electrons_per_atom": 4.6, "centre_eV": -2.76, "lower_mark_eV": -5.8, "upper_mark_eV": -0.9}}, "shares_within_0.3_eV_of_the_valence_band_top_percent": {"S 3p": 70, "Ge 4s": 18, "Bi 6p": 5, "Bi 6s": 4, "Ge 4p": 1, "the rest": 3}, "shares_within_0.3_eV_of_the_conduction_band_bottom_percent": {"Bi 6p": 59, "S 3p": 11, "Ge 4p": 9, "Bi 6s": 1, "the rest": 19}, "shares_of_the_highest_filled_state_percent": {"S 3p": 70, "Ge 4s": 18, "Bi 6p": 6, "Bi 6s": 3, "the rest": 3}, "shares_of_the_lowest_empty_state_percent": {"Bi 6p": 61, "Ge 4p": 10, "S 3p": 6, "Bi 6s": 1, "the rest": 22}}, "ground_state": {"method": "r²SCAN+rVV10", "program": "our DFT code", "energy_above_hull_meV_per_atom": 49, "magnetic_order": "none"}, "notes_on_the_results": {"notes": ["Part of Bi 6p lies far down, among the s bands, which pull its lower mark down to −12.7 eV, and can pull its centre too, which comes out at −4.72 eV, so neither is given as a value.", "Part of Ge 4p lies far down, among the s bands, which pull its lower mark down to −13.2 eV, and can pull its centre too, which comes out at −4.84 eV, so neither is given as a value.", "The remaining notes are on the crystal's structure and ground state.", "The crystal's relaxation moved far from the starting structure.", "The crystal's strongest bonds, judged by their lengths, formed layers before its relaxation, and now form a three-dimensional network."]}, "run_times": {"this_property": ["Our DFT code, r²SCAN+rVV10 single point with density of states (12 atoms, 147 k-points, 1,125-point k-mesh for the density of states): 67 s on 16 vCPUs (AMD EPYC)."]}}